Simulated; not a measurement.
{"formula": "Ga5As3Se3", "space_group": "Pmm2", "property": "point defect", "of": {"defect": "N on Se's site", "site": ["Se", "2h", 0.5, 0.3454, 0.2768]}, "method": {"name": "r²SCAN+rVV10 supercell at one k-point, searched from several starting structures in PBEsol, corrected for its size, and set against HSE06's band edges", "program": "VASP 6.6.1, with our DFT code for the band edges and the permittivity, and pydefect 0.10.1 for the correction", "known_error": "Twenty-four acceptors' levels were 0.26 eV from measured ones on average, and mostly too deep, and localised holes were up to 0.8 eV too deep; formation energies were 0.5 eV off for Schottky and Frenkel pairs, nearly all in halides, and a like calculation of neutral oxygen vacancies was 0.8 eV off."}, "notes": ["N₂ is taken as no richer than at 1000 K and 1 bar, and all else is at 0 K.", "Only the nearest neighbours are listed, so longer bonds may be left out."], "caution": "Some of these results are doubtful; see the notes after them.", "structure": {"cell": {"a": 3.932, "b": 11.768, "c": 5.62}, "sites": [["Ga", "1a", 0, 0, 0], ["Ga", "2g", 0, 0.3419, 0.0079], ["Ga", "2h", 0.5, 0.1695, 0.5033], ["As", "1c", 0.5, 0, 0.2541], ["As", "2g", 0, 0.1718, 0.7573], ["Se", "1b", 0, 0.5, 0.7553], ["Se", "2h", 0.5, 0.3454, 0.2768]], "relaxed_in": "r²SCAN+rVV10", "starting_structure": "a calculated one, made by putting other elements into a structure from the Materials Project or the Crystallography Open Database and relaxing it with the learned potential PET-OMat"}, "values": {"host_band_gap_eV": 1.47, "stable_charges": [0, -1], "further_charges_may_be_stable": true, "transition_levels": [{"charges": "0/-1", "above_valence_band_eV": 0.49, "below_conduction_band_eV": 0.98}], "formation_energy_with_fermi_level_at_valence_band_top_eV": {"+1": 2.08, "0": 1.99, "-1": 2.48}, "formation_energy_with_fermi_level_in_mid_gap_eV": 1.75, "growth_for_these_energies": {"favours_the_defect": "most", "chemical_potentials_from_elements_at_0_K_eV": {"N": -1.03, "Se": -0.77}, "in_equilibrium_with": ["the phases into which the crystal would decompose, in its place", "N₂ gas at 1000 K and 1 bar", "solid Ga₂Se₃ from the Materials Project", "solid GaSe from the Materials Project"]}, "unpaired_electrons": {"0": 1, "-1": 0}, "capture_of_a_carrier": {"charge_before": 0, "captures": "electron", "zero_phonon_line_eV": 0.98, "relaxation_energy_eV": 0.48, "mean_phonon_energy_meV": 21, "huang_rhys_factor": 22.7, "classical_barrier_to_nonradiative_capture_eV": 0.13, "emission_peak_if_radiative_eV": 0.5, "emission_width_at_300_K_eV": 0.38}}, "ground_state": {"method": "r²SCAN+rVV10", "program": "our DFT code", "energy_above_hull_meV_per_atom": 7, "magnetic_order": "none"}, "notes_on_the_results": {"notes": ["Charges from +1 to −1 were calculated, in a supercell of 55 atoms whose images lie 9.7 Å apart. There, at one mean-value k-point, away from Γ, VASP relaxed ten defect structures with PBEsol, and then, with r²SCAN+rVV10, the best at each charge that the defect held. A relaxation stops, often at its first step in the second functional, once it is predicted to gain under 4 meV more in the first or 8 meV in the second, and that gain is counted. One that runs out of steps may have up to 50 meV left. The size correction (after Kumagai and Oba) uses a static permittivity of 11.1 to 12.8 by axis. Of two sites it is on the one that is lowest at a charge of −1, by 1.12 eV in PBEsol. Its other charges were started only there, and on another site its levels may differ.", "Aligned by the mean electrostatic potential, HSE06's valence-band top lies 0.28 eV below r²SCAN+rVV10's, and its conduction-band bottom 0.26 eV above r²SCAN+rVV10's, whose gap is 0.93 eV with the supercell's settings. Unless it is said below, a deep level stays put while those edges move, so its depth changes by that edge's shift.", "At the level (0/−1) the hole is localised on a pair of Se that were 3.85 Å apart, though it is at the point of spreading. Its energy is taken from the orbital that it empties, in the distorted cell with that orbital filled, since r²SCAN would spread it out, and moves with the valence-band top from r²SCAN to HSE06. It isn't known whether the defect can turn positive, since no starting structure put a second hole into the first one's distortion.", "At a charge of −1, it has 3 Ga at 1.91 Å, where Se had 3 Ga at 2.43 to 2.48 Å, and lies 0.5 Å off the site. At a charge of 0 the defect has the localised hole. It is shared by two Se, which close from 3.85 to 3.25 Å and hold 39% of its orbital each.", "At a charge of +1 it or the atoms near it can rearrange, but the best such structure that was found misses being stable by 0.09 eV where it comes nearest: it has 3 Ga at 1.89 Å, where Se had 3 Ga at 2.43 to 2.48 Å, and lies 0.6 Å off the site, and 2 Se atoms have moved 0.8 Å towards the defect's site, and two Se have formed a bond of 2.45 Å.", "These energies put the crystal 7 meV per atom above its competing phases of other formulas, which is within the functional's error, so it is taken as level with them, which narrows the chemical potentials' range or fixes them.", "At a charge of 0 the defect can capture an electron from the conduction-band bottom, which frees 0.98 eV. The atoms then move, by 5.1 amu^½ Å in mass-weighted distance, and give 0.48 eV to phonons, so the emission peaks at 0.50 eV. Of that relaxation, 0.07 eV is the correction for the cell's size, mostly for the ions' polarisation beyond it. The motion and its forces are only those within the cell. By the forces that set off that motion, the phonons' mean energy is 21 meV, and so the Huang–Rhys factor is 23. That makes the band 0.24 eV wide at half its height in the cold, and 0.38 eV at 300 K. The two states' parabolas cross 0.13 eV up, which is the classical barrier to capture without light. Any error in HSE06's gap passes into these energies. Stiff modes rule the phonons' mean energy, so the Huang–Rhys factor is a lower bound. In our tests in GaN, this method's emission peaks were 0.15 to 0.9 eV too low.", "The remaining notes are on the crystal's structure and ground state.", "At its size, the gap in r²SCAN+rVV10 is typically 20 to 40% too narrow, by our tests, and can be under half the real one."]}, "run_times": {"this_property": ["Our DFT code, r²SCAN single point, 2 runs (11 atoms): 19 s (32 k-points) and 36 s (140 k-points) on 4 vCPUs (AMD EPYC).", "Our DFT code, r²SCAN single point with band energies (11 atoms, 100 k-points, bands at 118 k-points): 21 s on 16 vCPUs (AMD EPYC).", "Our DFT code, r²SCAN single point with band energies (11 atoms, 100 k-points, bands at 26 k-points): 25 s on 4 vCPUs (AMD EPYC).", "Our DFT code, HSE06 single point with band energies (11 atoms, 64 k-points, bands at 1 k-point): 3.2 min on 16 vCPUs (Intel Xeon).", "Our DFT code, r²SCAN single point with band energies (11 atoms, 72 k-points, bands at 4 k-points): 24 s on 4 vCPUs (Intel Xeon).", "Our DFT code, r²SCAN DFPT Γ-point phonons, permittivity and Born charges with their ground state (11 atoms, 100 k-points, further k-points of its own for the field's response): 3.0 min on 16 vCPUs (Intel Xeon).", "pydefect, finite-size charge corrections, 13 runs: 1 to 3 s each on 4 vCPUs, summing to 26 s.", "Its runs, timed or not, include those on the perfect crystal, and any on an element, but not those behind its hull of competing phases."]}}